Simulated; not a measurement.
{"formula": "SrSnO3", "space_group": "Cmcm", "property": "point defect", "of": {"defect": "O vacancy", "site": ["O", "4c", 0, 0.9337, 0.25]}, "method": {"name": "DD-RSH-CAM supercell at one k-point, with the atoms held where r²SCAN left them after a search in PBEsol, and corrected for its size", "program": "VASP 6.6.1, with our DFT code for the band gap and the permittivities, and pydefect 0.10.1 for the correction", "known_error": "Seven anion vacancies' levels were 0.2 eV from measured ones on average."}, "notes": ["Charges from +2 to −2 were calculated, in a supercell of 50 atoms whose images lie 9.5 Å apart. There, at one mean-value k-point, away from Γ, VASP relaxed twelve defect structures with PBEsol, and then, with r²SCAN, the best at each charge that the defect held. A relaxation stops, often at its first step in the second functional, once it is predicted to gain under 4 meV more in the first or 8 meV in the second, and that gain is counted. One that runs out of steps may have up to 50 meV left. The size correction (after Kumagai and Oba) uses a static permittivity of 11.0 to 13.3 by axis. Of two sites it is on the one that is lowest at a charge of +2, by 0.39 eV in PBEsol. Its other charges were started only there, and on another site its levels may differ.", "The remaining notes are on the crystal's structure and ground state.", "The gap in r²SCAN is typically 20 to 30% too narrow, by our tests."], "caution": "Some of these results are doubtful; see the notes after them.", "values": {"host_band_gap_eV": 5.47, "stable_charges": [2, 1, 0, -2], "further_charges_may_be_stable": true, "transition_levels": [{"charges": "+2/+1", "above_valence_band_eV": 3.91, "below_conduction_band_eV": 1.56}, {"charges": "+1/0", "above_valence_band_eV": 3.99, "below_conduction_band_eV": 1.48}, {"charges": "0/-2", "above_valence_band_eV": 5.13, "below_conduction_band_eV": 0.34}]}, "structure": {"cell": {"a": 3.187, "b": 10.78, "c": 7.706}, "sites": [["Sr", "4c", 0, 0.2562, 0.25], ["Sn", "4a", 0, 0, 0], ["O", "4c", 0, 0.9337, 0.25], ["O", "8f", 0, 0.3748, 0.5489]], "relaxed_in": "r²SCAN", "starting_structure": "a calculated one from the Alexandria database"}, "ground_state": {"method": "r²SCAN", "program": "our DFT code", "energy_above_hull_meV_per_atom": 68, "magnetic_order": "none"}, "notes_on_the_results": {"notes": ["VASP then ran DD-RSH-CAM on five of the defect's structures and on the perfect cell, with the atoms held. Those are the states that were stable in r²SCAN or might become so, and the hybrid hasn't tested any other charge. The valence-band top is the perfect cell's highest level, moved by r²SCAN's step from its k-point to the true top, and the gap of 5.5 eV is DD-RSH-CAM's by our DFT code. These values leave out spin–orbit coupling, which hardly changes the ground state's gap. DD-RSH-CAM's share of exact exchange falls from 100% at short range to 25% at long range, which is the inverse of the crystal's electronic permittivity, and is half way between at 0.3 Å.", "As the Fermi level rises through the gap, the defect's charge goes from +2 to +1, then 0, then −2. (+2/+1) lies 3.91 eV above the valence-band top and 1.56 eV below the conduction-band bottom. (+1/0) lies 3.99 eV above the valence-band top and 1.48 eV below the conduction-band bottom. (0/−2) lies 5.13 eV above the valence-band top and 0.34 eV below the conduction-band bottom. It takes more than one electron at once, but there the charge −1 lies 0.03 eV higher, so near that a negative U isn't shown.", "Counting from the valence-band top, the study from r²SCAN's energies, in HSE06's gap of 4.1 eV, has (+2/+1) at 2.75 eV; (+1/0) at 2.88 eV. That puts (+2/+1) 1.38 eV and (+1/0) 1.25 eV below HSE06's conduction-band bottom.", "At a charge of +2, its 2 nearest Sn (at first 2.05 Å away) move about 0.25 Å outwards, and its 2 nearest Sr (at first 2.49 Å away) move about 0.1 Å outwards. At a charge of +1, with one unpaired electron, its 2 nearest Sn (at first 2.05 Å away) move about 0.1 Å outwards, and its 2 nearest Sr (at first 2.49 Å away) move about 0.05 Å outwards. At a charge of 0, its 2 nearest Sn (at first 2.05 Å away) move about 0.1 Å inwards, and its 2 nearest Sr (at first 2.49 Å away) move about 0.05 Å outwards. At a charge of −2, its 2 nearest Sn (at first 2.05 Å away) move about 0.1 Å inwards, and its 2 nearest Sr (at first 2.49 Å away) move by under 0.05 Å on average.", "The charge +1 is stable by only 0.04 eV, which is within this method's error, so it may not be stable at all. In our tests on nine oxides of Zn, Cd or main-group metals, DD-RSH-CAM's gap was always wider than the measured one, by 0.7 eV on average. So this gap may be too wide, and levels may lie nearer one edge or both than is given.", "The remaining notes are on the crystal's structure and ground state.", "The crystal lies 68 meV per atom above another structure of this formula, a measured one (COD 9014162) in space group Pnma."]}, "run_times": {"this_property": ["Our DFT code, r²SCAN DFPT permittivity and Born charges with their ground state (10 atoms, 80 k-points, further k-points of its own for the field's response): 11 s on 16 vCPUs (Intel Xeon).", "Our DFT code, RPA@r²SCAN dielectric matrix at one q-point with its ground state (10 atoms, 5 k-points, 1,188 empty bands, 150 eV screening cutoff): 17 s on 16 vCPUs (Intel Xeon).", "Our DFT code, DD-RSH-CAM single point (10 atoms, 48 k-points): 11 s on 16 vCPUs (AMD EPYC).", "Our DFT code, DD-RSH-CAM's screened stand-in single point with band energies (10 atoms, 48 k-points, bands at 1 k-point): 23 s on 16 vCPUs (Intel Xeon).", "Our DFT code, r²SCAN single point (10 atoms, 80 k-points): 4 s on 4 vCPUs (AMD EPYC).", "Our DFT code, HSE06 single point with band energies (10 atoms, 48 k-points, bands at 1 k-point): 31 s on 16 vCPUs (Intel Xeon).", "Our DFT code, r²SCAN single point with band energies (10 atoms, 144 k-points, bands at 4 k-points): 9 s on 4 vCPUs (Intel Xeon).", "Our DFT code, r²SCAN DFPT Γ-point phonons, permittivity and Born charges with their ground state (10 atoms, 80 k-points, further k-points of its own for the field's response): 31 s on 16 vCPUs (Intel Xeon).", "pydefect, finite-size charge corrections, 18 runs: 1 to 2 s each on 4 vCPUs (AMD EPYC), summing to 31 s.", "Its runs, timed or not, include those on the perfect crystal, and the semilocal search for the defect's structures."]}}